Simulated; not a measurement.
{"material": "amorphous Si oxynitride with 19% N", "nominal_atomic_percent": {"N": 12.28, "O": 52.34, "Si": 35.38}, "how_its_cells_were_made": "The learned potential PET-MAD-S 1.6 cooled 6 melts of about 98 atoms (starting temperature 3900 to 4500 K) at 86 to 99 K/ps, with its pressure corrected to DFT's, to 45% of their starting temperature, and then to 300 K in a few ps. VASP, in r²SCAN+rVV10 without spin, then relaxed each glass's atoms and volume at 0 K. Springs kept the hot anions from pairing. So fast a quench leaves more disorder than a real glass has, and the composition may really crystallise or unmix.", "cells": 6, "density": {"method": "The volume that VASP's r²SCAN+rVV10 gave after the learned potential's quench.", "known_error": "It was 4% from the measured density (root mean square) in 45 oxide glasses and dense films.", "g_per_cm3": 2.47}, "thermal_conductivity": {"method": "Calculated by the harmonic theory of Allen and Feldman, in r²SCAN+rVV10 without spin, by our plane-wave PAW DFT code. That relaxed each cell's atoms again at its volume, to 0.003 eV/Å, and found its force constants by perturbation theory, at 500 eV and Γ. They were interpolated to 4×4×4 wavevectors, with the long-ranged forces of the Born charges. A mode's diffusivity sums its couplings to the others by the heat flux, and we gave that sum's delta function a Gaussian's standard deviation of 1.6 to 1.7 meV, which is four spacings of the lower half of the modes. The modes have Bose–Einstein statistics, and the structure is frozen at every temperature. Anharmonicity, the long free paths of sound waves, any electrons' heat and a film's interfaces are left out.", "known_error": "It usually reads low, and it failed its check on films. For about 55 bulk oxide glasses at room temperature, it gave a median 0.8 of the measured value, and 0.65 to 1.1 for eight in ten. About a quarter of those were measured as diffusivities, which we multiplied by our own heat capacities. For 19 oxide and nitride films the median was 0.8 too, but that range was 0.5 to 1.6, and it predicted the changes between one laboratory's films no better than assuming none. In–Zn and In–Ga–Zn oxides read 0.45 to 0.75, and no oxide of Hf or Zr could be checked. Other temperatures are nearly unchecked, and the cold values can be much lower still, as Si₃N₄'s was at 100 K.", "numerical_tests": "In tests on three to fourteen oxide cells each, other k-points, a higher cutoff or HSE06 moved the value at 300 K by under 2%. Twice the atoms moved Al₂O₃'s by 2%, and SiO₂'s by −1 ± 8%. VASP's force constants, with our own sum, agreed within 3% in two cells.", "at_300_k_w_per_m_k": 1.0, "its_standard_error_over_the_cells": 0.02, "by_cell_at_300_k_w_per_m_k": {"1": 1.0, "2": 0.974, "3": 0.958, "4": 1.02, "5": 0.973, "6": 1.1}, "thermal_diffusivity_at_300_k_mm2_per_s": 0.563, "by_temperature_w_per_m_k": {"100 K": 0.447, "150 K": 0.657, "200 K": 0.808, "250 K": 0.919, "300 K": 1.0, "400 K": 1.12, "500 K": 1.19, "600 K": 1.24}}, "minimum_thermal_conductivity": {"method": "Cahill and Pohl's formula, for comparison, with the speeds of sound from Voigt's averages of VASP's r²SCAN+rVV10 elastic constants. For those a learned potential proposed how the ions follow a strain.", "known_error": "For about 75 oxides and nitrides, the value at 300 K was a median 1.0 times the measured one, and 0.7 to 1.6 for eight in ten. Such cells' Young's moduli average about a fifth under the measured ones, so the speeds are probably a tenth low.", "longitudinal_and_transverse_speeds_km_per_s": [6.89, 4.09], "at_300_k_w_per_m_k": 1.2, "at_high_temperature_w_per_m_k": 1.5}, "thermodynamics": {"method": "Our harmonic sums over the same r²SCAN+rVV10 modes of our DFT code, at constant volume.", "known_error": "They weren't checked against measurements. They leave out anharmonicity, expansion, the glass transition and the configurational entropy.", "heat_capacity_j_per_g_k": {"100 K": 0.231, "150 K": 0.384, "200 K": 0.515, "250 K": 0.627, "300 K": 0.722, "400 K": 0.868, "500 K": 0.967, "600 K": 1.03}, "vibrational_entropy_at_300_k_j_per_k_and_mole_of_atoms": 12.7, "zero_point_energy_mev_per_atom": 106.0}, "vibrations": {"method": "Our sums over the same harmonic r²SCAN+rVV10 modes and Allen–Feldman diffusivities of our DFT code, with the cells pooled. A participation ratio is 1 where all atoms share a mode's energy equally.", "known_error": "They weren't checked against measurements. In four cells of various glasses, VASP's wavenumbers agreed within about 5 cm⁻¹ (root mean square). So small a cell describes the lowest band poorly, and overstates a localised mode's participation ratio.", "columns": ["per cent of the modes", "their mean diffusivity in mm²/s", "per cent of the conductivity at 300 K", "their mean participation ratio at Γ", "per cent of the infrared intensity at Γ, by the Born charges of every cell"], "by_wavenumber_per_cm": {"0 to 100": [3.8, 1.103, 12.7, 0.45, 0.0], "100 to 200": [10.6, 0.812, 25.2, 0.5, 0.2], "200 to 300": [12.1, 0.687, 22.6, 0.48, 0.9], "300 to 400": [13.6, 0.517, 17.2, 0.49, 4.0], "400 to 500": [11.8, 0.391, 9.9, 0.48, 9.0], "500 to 600": [5.9, 0.328, 3.4, 0.39, 3.2], "600 to 700": [5.4, 0.387, 3.0, 0.36, 3.2], "700 to 800": [7.6, 0.313, 2.7, 0.33, 6.8], "800 to 900": [7.1, 0.194, 1.3, 0.25, 12.4], "900 to 1000": [5.6, 0.114, 0.4, 0.13, 18.2], "1000 to 1100": [7.7, 0.21, 0.8, 0.21, 27.0], "1100 to 1200": [6.1, 0.275, 0.6, 0.19, 10.9], "1200 to 1300": [2.3, 0.178, 0.1, 0.08, 2.9], "1300 to 1400": [0.3, 0.059, 0.0, 0.02, 1.0], "1400 to 1500": [0.1, 0.059, 0.0, 0.02, 0.2]}}, "dielectric_response": {"method": "Perturbation theory in r²SCAN+rVV10 by our DFT code, on a shifted 2×2×2 mesh, with the ions' part from the harmonic modes at Γ. One soft mode can dominate that part in a cell, so these are medians over every cell.", "known_error": "These weren't themselves checked against measurements. In 356 oxide cells both constants were a median 2% above those of a method in VASP, whose static constant erred by about 25% against measured oxides. That one was 1.6 to 1.8 times too high for five of nine films with much La or Zr, and only 0.4 to 0.6 of the four highest measured constants, those of Nb₂O₅, SrTa₂O₆, LaLuO₃ and a bismuth borate.", "electronic_dielectric_constant": 2.52, "static_dielectric_constant": 4.77, "mean_born_charges_e": {"N": -1.97, "O": -1.7, "Si": 3.19}}, "run_times": ["r²SCAN+rVV10 relaxation, perturbation theory with a field and Allen–Feldman sums in our DFT code, 6 runs (96 to 99 atoms): 311 to 422 s each on 16 vCPUs (AMD EPYC)."]}